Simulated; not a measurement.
{"formula": "Zr3Ni4Ge2Si2", "space_group": "Immm", "property": "optical response and colour of a metal", "method": {"name": "r²SCAN", "program": "dft", "known_error": "In our tests on 21 metals, its reflectance near 633 nm missed the measured one by 4 percentage points in the median, but by 19 to 28 in copper, TiN and AuAl₂, and in an earlier test by 38 in VN."}, "notes": ["The spectrum is that of independent particles, without local fields or spin–orbit coupling. The free electrons' damping isn't calculated, but taken as 0.1 eV. The transitions between bands are smeared by 0.1 eV, and their lifetimes, which would smooth peaks and dips, are left out.", "A reflectance is a flat surface's at normal incidence, and the colour is that of its mirror reflection in daylight. They and ε are means over polarisations. The film is free-standing and has that mean ε, and the sunlight is AM1.5G. The sphere is far smaller than the wavelength, and a value for a range is a mean over photon energy.", "The lowest plasmon is taken as the first energy at which ε₁ rises through zero with an ε₂ under 2, or under 5 if that zero is sharp. The strongest peak of energy loss can lie far higher. Over 8 eV ε₁ often grazes zero, so the plasmon can be many eV wide, and another zero could have counted. Its energy hasn't been tested against measurement."], "structure": {"cell": {"a": 3.874, "b": 6.43, "c": 12.827}, "sites": [["Zr", "2a", 0, 0, 0], ["Zr", "4j", 0.5, 0, 0.3712], ["Ni", "8l", 0, 0.3017, 0.3187], ["Ge", "4h", 0, 0.2, 0.5], ["Si", "4i", 0, 0, 0.2134]], "relaxed_in": "r²SCAN", "starting_structure": "a calculated one from the Open Quantum Materials Database"}, "values": {"unscreened_plasma_energy_of_free_electrons_eV": 1.74, "least_unscreened_plasma_energy_over_polarisations_eV": 0.97, "polarisation_of_plasmon_and_onset": "along a", "lowest_plasmon_eV": 18.84, "interband_onset_eV": null, "reflectance_percent": {"450 nm": 47, "550 nm": 50, "633 nm": 49, "650 nm": 48}, "permittivity_at_633_nm": {"ε1": 8.9, "ε2": 19}, "interband_ε2": {"0.5 eV": 59, "0.75 eV": 32, "1 eV": 29, "1.25 eV": 28, "1.5 eV": 25, "2 eV": 20, "3 eV": 14, "5 eV": 11}, "colour_CIELAB": {"L*": 76, "a*": -2, "b*": 2, "C*": 3}, "sunlight_absorbed_by_an_opaque_piece_percent": 48, "daylight_through_a_10_nm_film_percent": 22, "width_of_hyperbolic_range_eV": 0.0, "absorption_of_a_small_sphere_in_water_um2_per_um3": {"400 to 700 nm": 12, "700 to 1350 nm": 4.5}, "mean_interband_ε2_from_800_to_2500_nm": 32}, "ground_state": {"method": "r²SCAN", "program": "dft", "energy_above_hull_meV_per_atom": 0, "magnetic_order": "none"}, "notes_on_the_results": {"notes": ["The free electrons' plasma energy is 1.74 eV (2.1 along a, 1.9 along b and 1.0 along c). The plasmon is given for light polarised along a, where the crystal conducts best. That polarisation's ε₁ first rises through zero at 0.33 eV, but with an ε₂ of 60 that is too damped to count as a plasmon. The lowest zero that is sharp, or has little loss, is the plasmon at 18.84 eV.", "For light polarised along a, the ε₂ of the transitions between bands is already over 1 at 0.3 eV, the lowest energy that is looked at, so no onset is given. A clear window, in which it stays under 1 just above the plasmon, is looked for only where the plasmon lies under 5 eV.", "The absorption of a small sphere of it in water has no strong, clear peak between 0.5 and 5 eV, but rises to 43 μm² per μm³ by 5 eV. The sphere's plasmon needs ε₁ near −3.5 and a small ε₂.", "From 5.04 eV to 6.04 eV, ε₁ is negative for one polarisation and positive for another, and that is the widest of several such stretches. But to count as hyperbolic it has to be larger in size than ε₂ in both, and no such range is 0.05 eV wide. Within that stretch it comes nearest at 5.36 eV, where ε is −1.1 + 11i along a, 0.51 + 10i along b and −0.10 + 10i along c."]}, "run_times": {"this_property": ["r²SCAN single point with independent-particle optics (11 atoms, 432 k-points, 157 bands, k·p interpolation between the k-points): 3.4 min on 4 vCPUs (AMD EPYC)."]}}